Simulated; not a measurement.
{"formula": "In2SiO5", "space_group": "Pnnm", "property": "Bader charges", "method": {"name": "r²SCAN, with Bader's analysis of the density", "program": "our DFT code", "known_error": "In our tests on over 100 crystals, our DFT code's and VASP's mean charges of an element differed by 0.01 e in the median, and by about 0.3 e at most, in perchlorates, where our DFT code's match a calculation with all the electrons."}, "notes": ["Sites are numbered by element in the order of the structure's list, and are given only where an element's atoms differ by 0.05 e or more.", "A Bader charge is not an oxidation state: in a salt it's usually smaller, and in an alloy it also counts how the atoms share the space.", "Our own script averages the atoms' charges, and gives any maximum of the density on a bond between two like atoms of a non-metal or metalloid to those atoms.", "The remaining notes are on the crystal's structure and ground state.", "The gap in r²SCAN is typically 20 to 30% too narrow, by our tests."], "values": {"mean_charges_e": {"In": 2.01, "Si": 3.31, "O": -1.47}, "charges_of_unlike_sites_e": {"O1": -1.28, "O2": -1.51, "O3": -1.51, "O4": -1.52}, "mean_basin_volumes_Å3": {"In": 12.5, "Si": 2.9, "O": 15.9}}, "structure": {"cell": {"a": 8.48, "b": 8.612, "c": 6.267}, "sites": [["In", "4e", 0, 0, 0.2425], ["In", "4g", 0.1418, 0.3613, 0], ["Si", "4g", 0.2435, 0.7426, 0], ["O", "4g", 0.0963, 0.1316, 0], ["O", "4g", 0.1103, 0.6046, 0], ["O", "4g", 0.4111, 0.643, 0], ["O", "8h", 0.2243, 0.8506, 0.2143]], "relaxed_in": "r²SCAN", "starting_structure": "a calculated one from the Alexandria database"}, "ground_state": {"method": "r²SCAN", "program": "our DFT code", "energy_above_hull_meV_per_atom": 71, "magnetic_order": "none"}, "notes_on_the_results": {"notes": ["The basins leave out 6% of the cell, where the density is under 0.001 electrons per bohr³."]}, "run_times": {"this_property": ["Our DFT code, r²SCAN single point with Bader charges (32 atoms, 90 k-points): 20 s on 16 vCPUs (AMD EPYC)."]}}